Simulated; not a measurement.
{"formula": "V2NiGa", "space_group": "Immm", "property": "magnetic ground state among collinear orders", "method": {"name": "r²SCAN", "program": "dft", "known_error": "On metals of V to Ni other than oxides and halides in our tests, it told rightly whether a magnet has a net moment or is an antiferromagnet in 82 of 96, made strong magnets' net moments 14% too large on average, and gave moments to 13 of 22 that have no magnetic order. Its competing phases and elements may have used any of our builds. Put on one zero, their energies agreed within 0.13 meV per atom in nine of ten, but about one magnetic run in fifty ended in another state."}, "notes": ["The moments are spins alone, and a site's is that within a sphere whose radius is about 0.4 of its atom's shortest bond.", "Plain r²SCAN's moments in the antiferromagnetic metals that we tested were about right where the measured ones are large, but 1 to 2 μB too high where those are about 2 μB or less. Plain r²SCAN also gives moments, small or large, to many metals that have no magnetic order."], "caution": "Some of these results are doubtful; see the notes after them.", "values": {"magnetic_order": "antiferromagnetic", "kind_of_order_is_decided_in_this_method": true, "net_moment_μB_per_formula_unit": 0.0, "site_moments_μB": {"V": [1.15, -1.15], "Ni": [0.04, -0.04]}, "list_of_orders": [{"order": "the ground state's order (spins opposed in all of the V–V pairs at 2.51 Å and none at 4.05 Å)", "energy_meV_per_magnetic_atom": -50}, {"order": "spins opposed in all of the V–V pairs at 2.51 Å and all at 4.05 Å", "energy_meV_per_magnetic_atom": -43}, {"order": "no moments", "energy_meV_per_magnetic_atom": 0}]}, "structure": {"cell": {"a": 3.273, "b": 3.802, "c": 8.237}, "sites": [["V", "4i", 0, 0, 0.2457], ["Ni", "2b", 0, 0.5, 0.5], ["Ga", "2d", 0.5, 0, 0.5]], "relaxed_in": "r²SCAN", "starting_structure": "a calculated one from the Alexandria database"}, "ground_state": {"method": "r²SCAN", "program": "dft", "energy_above_hull_meV_per_atom": 1}, "notes_on_the_results": {"notes": ["By their coarse meshes of k-points, the list's energies can be several meV off.", "Spins are opposed in all of the V–V pairs at 2.51 Å and in none at 3.27 Å. The spins form alternating (010) layers, 1.9 Å apart.", "This is the lowest state found from 18 collinear starts. The list's distances and energies, per V, are from rougher runs with fewer k-points, on one structure close to the final one. With the two compared states relaxed and with the full k-points, this state lies 40 meV per V below the state without moments."]}}